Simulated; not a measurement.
{"series": "CF3C(O)O* → CF2C(O)O* + F*, on the clean faces of conductors", "what_changes": "the face", "about": "These values are gathered from the members' own records, and the series may have further members that aren't given here. A pair of members is compared in the methods that have both. The methods disagree on it if two put it in opposite orders, each by more than any stated margin, and it's otherwise too close to tell if one is within that margin. Signs are counted likewise. A percentage is null where the mean size is within the margin. Agreement between methods doesn't show that they're right.", "quantities": [{"quantity": "the reaction's energy, in eV", "methods_and_checks": ["Plane-wave PAW DFT. rev-vdW-DF2 made the structures and vibrations, from starts that learned potentials proposed, and r²SCAN+rVV10, optB88-vdW and RPBE are single points on those structures. optB88-vdW is close kin to rev-vdW-DF2, so their agreement shows little, and RPBE has no dispersion, so it binds large fragments too weakly. A star marks what is adsorbed. Each fragment is alone in its cell on a clean face, where a film that grows is crowded and rough. Energies are electronic, with no zero-point energy unless they say so. Against 9 binding energies of H, O and small molecules on Ru, Rh and Ir, derived from measurements, the mean absolute error was 0.33 eV (29% of the mean size) in rev-vdW-DF2, 0.49 (43%) in r²SCAN+rVV10, 0.33 (29%) in optB88-vdW and 0.29 (25%) in RPBE. In rev-vdW-DF2, all of them were too strong. RPBE's error is mostly that of NH₃ and two alkanes, which it binds too weakly or not at all. In rev-vdW-DF2, 7 differences between them of over 0.2 eV (0.61 on average) were 25% off, and 100% had the right sign. So rev-vdW-DF2 missed our pass mark (0.2 eV and 25%, with differences under 50% off and 85% right in sign). Trends between faces are barely tested. No measured case had a halogen, a precursor or a large ligand, or was on Mo or a compound."], "members": [{"member": "Cu(111)", "rev-vdW-DF2": 0.8, "r²SCAN+rVV10": 0.48, "optB88-vdW": 0.74, "RPBE": 1.35}, {"member": "Ir(100)", "rev-vdW-DF2": -0.01, "r²SCAN+rVV10": -0.25, "optB88-vdW": -0.02, "RPBE": 0.62}, {"member": "Ir(111)", "rev-vdW-DF2": 0.48, "r²SCAN+rVV10": 0.33, "optB88-vdW": 0.45, "RPBE": 0.95}, {"member": "Rh(100)", "rev-vdW-DF2": -0.22, "r²SCAN+rVV10": -0.5, "optB88-vdW": -0.25, "RPBE": 0.41}, {"member": "Rh(211)", "rev-vdW-DF2": -0.25, "r²SCAN+rVV10": -0.48, "optB88-vdW": -0.34, "RPBE": 0.43}, {"member": "Ru(0001)", "rev-vdW-DF2": -0.35, "r²SCAN+rVV10": -0.54, "optB88-vdW": -0.36, "RPBE": 0.21}], "agreement": {"margin": 0.05, "all methods but RPBE": {"on_each_member's_sign": {"agree": 5, "disagree": 0, "too_close_to_tell": 1}, "on_each_pair's_order": {"agree": 12, "disagree": 0, "too_close_to_tell": 3}}, "all methods": {"on_each_member's_sign": {"agree": 2, "disagree": 4}, "on_each_pair's_order": {"agree": 12, "disagree": 0, "too_close_to_tell": 3}}, "r²SCAN+rVV10 against rev-vdW-DF2": {"on_each_member's_sign": {"agree": 5, "disagree": 0, "too_close_to_tell": 1}, "on_each_pair's_order": {"agree": 13, "disagree": 0, "too_close_to_tell": 2}, "mean_difference": -0.235, "mean_absolute_difference_as_percent_of_the_mean_size": 66.8, "mean_absolute_difference_in_changes_between_members_as_percent_of_their_mean_size": 13.9}, "optB88-vdW against rev-vdW-DF2": {"on_each_member's_sign": {"agree": 5, "disagree": 0, "too_close_to_tell": 1}, "on_each_pair's_order": {"agree": 13, "disagree": 0, "too_close_to_tell": 2}, "mean_difference": -0.0383, "mean_absolute_difference_as_percent_of_the_mean_size": 10.9, "mean_absolute_difference_in_changes_between_members_as_percent_of_their_mean_size": 6.7}, "RPBE against rev-vdW-DF2": {"on_each_member's_sign": {"agree": 2, "disagree": 3, "too_close_to_tell": 1}, "on_each_pair's_order": {"agree": 14, "disagree": 0, "too_close_to_tell": 1}, "mean_difference": 0.587, "mean_absolute_difference_as_percent_of_the_mean_size": 166.8, "mean_absolute_difference_in_changes_between_members_as_percent_of_their_mean_size": 16.7}}}, {"quantity": "the barrier, as the rise from the reactants to the highest of them, the top and the products, in eV", "methods_and_checks": ["Plane-wave PAW DFT. rev-vdW-DF2 made the structures and vibrations, from starts that learned potentials proposed, and r²SCAN+rVV10, optB88-vdW and RPBE are single points on those structures. optB88-vdW is close kin to rev-vdW-DF2, so their agreement shows little, and RPBE has no dispersion, so it binds large fragments too weakly. A star marks what is adsorbed. Each fragment is alone in its cell on a clean face, where a film that grows is crowded and rough. Energies are electronic, with no zero-point energy unless they say so. Against 15 barriers of small molecules on Ru, Rh, Ir and NiAl, derived from measurements (three are those of functionals that match molecular beams, one of them RPBE), the mean absolute error was 0.41 eV (46% of the mean size) in rev-vdW-DF2, 0.50 (55%) in r²SCAN+rVV10, 0.35 (39%) in optB88-vdW and 0.16 (18%) in RPBE. On average rev-vdW-DF2 put the 7 from the gas 0.56 eV (77%) too low, the 5 splittings on the surface 0.29 eV (31%) too low and the 3 recombinations 0.28 eV (22%) too high. In rev-vdW-DF2, 29 differences between them of over 0.2 eV (0.87 on average) were 58% off, and 86% had the right sign. So rev-vdW-DF2 missed our pass mark (0.2 eV and 25%, with differences under 50% off and 85% right in sign). RPBE met it. Trends between faces are barely tested. No measured case had a halogen, a precursor or a large ligand, or was on Mo or a silicide."], "members": [{"member": "Cu(111)", "rev-vdW-DF2": 1.35, "r²SCAN+rVV10": 1.27, "optB88-vdW": 1.28, "RPBE": 1.67}, {"member": "Ir(100)", "rev-vdW-DF2": 1.29, "r²SCAN+rVV10": 1.35, "optB88-vdW": 1.24, "RPBE": 1.63}, {"member": "Ir(111)", "rev-vdW-DF2": 1.44, "r²SCAN+rVV10": 1.49, "optB88-vdW": 1.39, "RPBE": 1.77}, {"member": "Rh(100)", "rev-vdW-DF2": 1.17, "r²SCAN+rVV10": 1.18, "optB88-vdW": 1.12, "RPBE": 1.6}, {"member": "Rh(211)", "note": "The top has a moment, but r²SCAN+rVV10 would make the whole slab a magnet. So that method ran without spin, and its energy includes rev-vdW-DF2's change with spin, of -0.00 eV.", "rev-vdW-DF2": 1.33, "r²SCAN+rVV10": 1.4, "optB88-vdW": 1.25, "RPBE": 1.63}, {"member": "Ru(0001)", "rev-vdW-DF2": 1.01, "r²SCAN+rVV10": 1.06, "optB88-vdW": 0.97, "RPBE": 1.35}], "agreement": {"margin": 0.05, "all methods but RPBE": {"on_each_member's_sign": {"agree": 6, "disagree": 0}, "on_each_pair's_order": {"agree": 12, "disagree": 1, "too_close_to_tell": 2}}, "all methods": {"on_each_member's_sign": {"agree": 6, "disagree": 0}, "on_each_pair's_order": {"agree": 10, "disagree": 1, "too_close_to_tell": 4}}, "r²SCAN+rVV10 against rev-vdW-DF2": {"on_each_member's_sign": {"agree": 6, "disagree": 0}, "on_each_pair's_order": {"agree": 12, "disagree": 1, "too_close_to_tell": 2}, "mean_difference": 0.0267, "mean_absolute_difference_as_percent_of_the_mean_size": 4.2, "mean_absolute_difference_in_changes_between_members_as_percent_of_their_mean_size": 33.0}, "optB88-vdW against rev-vdW-DF2": {"on_each_member's_sign": {"agree": 6, "disagree": 0}, "on_each_pair's_order": {"agree": 12, "disagree": 0, "too_close_to_tell": 3}, "mean_difference": -0.0567, "mean_absolute_difference_as_percent_of_the_mean_size": 4.5, "mean_absolute_difference_in_changes_between_members_as_percent_of_their_mean_size": 9.5}, "RPBE against rev-vdW-DF2": {"on_each_member's_sign": {"agree": 6, "disagree": 0}, "on_each_pair's_order": {"agree": 10, "disagree": 0, "too_close_to_tell": 5}, "mean_difference": 0.343, "mean_absolute_difference_as_percent_of_the_mean_size": 27.1, "mean_absolute_difference_in_changes_between_members_as_percent_of_their_mean_size": 26.4}}}]}